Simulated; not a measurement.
{"formula": "Sr2PdAlO6", "space_group": "I4/m", "property": "orbital make-up of the electronic states", "method": {"name": "r²SCAN, with Löwdin's projections of the states", "program": "our DFT code", "known_error": "In our tests on 61 crystals, our DFT code and VASP agreed within 0.05 eV on a centre and 1 point on a share nine times in ten, but another choice of orbitals often changes a share by 10 to 60% of itself, and typically moves a centre by 0.1 eV, or by 0.3 for an early metal's d and 0.7 for a metal's p."}, "notes": ["Our DFT code projects the states on free atoms' orbitals, made orthogonal by Löwdin's method, and our own script averages over energy, so counts and shares are approximate.", "A shell's centre is the mean energy of the middle 80% of its filled states, over all its element's atoms, and its marks are the means around their 10% and 90% points. Its count includes its share of the bonds, so a formally empty shell has one too.", "What a shell has below the lowest energy that is counted, as in the 2s bands of N, O and F, is left out, so its count can be short.", "Energies are from the Fermi level, and states are counted down to −12 eV. A shell may have gaps between its marks, so its centre is a mean and needn't be a level. Weight in a distant band can pull a mark far out, and the centre too.", "Densities of states are of both spins, and are converged to about 5%, except beside narrow peaks and in dips. Those at the Fermi level are averaged over about 0.1 eV, so beside a steep edge they take in its tail.", "The rest of the states lies in shells that aren't named, such as most elements' outer s, or in no orbital, as between the atoms. Most metals' empty p shells aren't projected on, so their neighbours' counts and shares take in part of that weight.", "The empty d shell of Sr is projected on for the shares, and not for the counts.", "The d shell of Sr is wide enough to take in part of the neighbours' states, so its weight at the Fermi level can be too high.", "The remaining notes are on the crystal's structure and ground state.", "Without a U, r²SCAN can turn an insulating oxide or halide with moments into a metal.", "r²SCAN can give a metal moments that are too large, or that the real one lacks, and can choose the wrong order."], "caution": "The crystal's structure or ground state is in some doubt; see the notes after the results.", "values": {"filled_shells": {"Pd 4d": {"electrons_per_atom": 7.7, "centre_eV": -4.57, "lower_mark_eV": -6.4, "upper_mark_eV": -0.7}, "Al 3p": {"electrons_per_atom": 0.6, "centre_eV": -4.31, "lower_mark_eV": -6.3, "upper_mark_eV": -1.4}, "O 2p": {"electrons_per_atom": 5.1, "centre_eV": -2.33, "lower_mark_eV": -5.5, "upper_mark_eV": -0.4}}, "states_at_the_fermi_level_per_eV_per_atom": 0.48, "mean_states_per_eV_per_atom_in_ranges_from_the_fermi_level": {"−1.5 to 0 eV": 0.94, "−0.3 to 0 eV": 0.8, "0 to 0.3 eV": 0.33, "0 to 1.5 eV": 0.083}, "shares_at_the_fermi_level_percent": {"O 2p": 79, "Pd 4d": 16, "Sr 4d": 3, "the rest": 2}, "states_at_the_fermi_level_per_eV_per_atom_of_its_element": {"Sr 4d": 0.065, "Pd 4d": 0.79, "Al 3p": 0.008, "O 2p": 0.64}}, "structure": {"cell": {"a": 5.438, "c": 7.762}, "sites": [["Sr", "4d", 0, 0.5, 0.25], ["Pd", "2a", 0, 0, 0], ["Al", "2b", 0, 0, 0.5], ["O", "4e", 0, 0, 0.2544], ["O", "8h", 0.2311, 0.2797, 0]], "relaxed_in": "r²SCAN", "starting_structure": "a calculated one from the Alexandria database"}, "ground_state": {"method": "r²SCAN", "program": "our DFT code", "energy_above_hull_meV_per_atom": 65, "magnetic_order": "ferromagnetic"}, "notes_on_the_results": {"notes": ["Within 1.5 eV of the Fermi level the density of states, per eV and atom and averaged over about 0.1 eV, is highest (1.11) at −0.95 eV. It stays above half of that from −2.68 to −0.03 eV, which reaches beyond those 1.5 eV. Unaveraged, it is under 0.002, as in a gap or a very light band, from about +0.33 to +1.08 eV.", "The remaining notes are on the crystal's structure and ground state.", "The Pd ions lie on a symmetry axis and, by a rough count from the net moment, may have their d level partly filled. Uniform strains that split it led to no clearly lower state, but no run started from a Jahn–Teller distortion that alternates from ion to ion. So r²SCAN could have missed a gap that needs such a distortion, or an order of the orbitals or charges."]}, "run_times": {"this_property": ["Our DFT code, r²SCAN single point with density of states, 2 runs (10 atoms, 9×9×9 k-mesh, 17×17×17 k-mesh for the density of states, spin-polarised): 34 to 39 s each on 16 vCPUs (AMD EPYC).", "Of these, the runs added for the analysis of the shells (methods run: r²SCAN) used 9.1 vCPU-minutes.", "Of these, the runs added for the analysis of the Fermi level (methods run: r²SCAN) used 10 vCPU-minutes.", "A calculation may also rest on runs that weren't added for it."]}}